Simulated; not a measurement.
{"formula": "Cu6InO8Cl", "space_group": "Fm-3m", "property": "magnetic ground state among collinear orders", "method": {"name": "r²SCAN", "program": "dft", "known_error": "On oxides and halides that come out as metals without a U in our tests, it told rightly whether a magnet has a net moment or is an antiferromagnet in 25 of 44, and gave moments to 32 of 38 that have no magnetic order. Its competing phases and elements may have used one too. Put on one zero, their energies agreed within 0.13 meV per atom in nine of ten, but about one magnetic run in fifty ended in another state."}, "notes": ["The moments are spins alone, and a site's is that within a sphere whose radius is about 0.4 of its atom's shortest bond.", "The polarisation is averaged over about 0.1 eV.", "Without a U, r²SCAN can turn an insulating oxide or halide with moments into a metal.", "r²SCAN can give a metal moments that are too large, or that the real one lacks, and can choose the wrong order."], "caution": "Some of these results are doubtful; see the notes after them.", "values": {"magnetic_order": "ferrimagnetic", "kind_of_order_is_decided_in_this_method": false, "net_moment_μB_per_formula_unit": 2.0, "magnetisation_T": 0.12, "site_moments_μB": {"Cu": [0.39, -0.54], "O": [0.12, 0.02]}, "spin_polarisation_at_fermi_level_percent": 90, "list_of_orders": [{"order": "the ground state's order (spins opposed in 1/3 of the Cu–Cu pairs at 3.22 Å, 1/3 at 4.55 Å and 1/3 at 5.57 Å)", "energy_meV_per_magnetic_atom": -1.2}, {"order": "parallel spins", "energy_meV_per_magnetic_atom": 0}, {"order": "spins opposed in 5/12 of the Cu–Cu pairs at 3.22 Å, half at 4.55 Å and half at 5.57 Å", "energy_meV_per_magnetic_atom": 1.1}, {"order": "spins opposed in 1/3 of the Cu–Cu pairs at 3.22 Å, 1/3 at 4.55 Å and 2/3 at 5.57 Å", "energy_meV_per_magnetic_atom": 1.8}]}, "structure": {"cell": {"a": 9.099}, "sites": [["Cu", "24d", 0, 0.25, 0.25], ["In", "4a", 0, 0, 0], ["Cl", "4b", 0.5, 0.5, 0.5], ["O", "32f", 0.1427, 0.1427, 0.1427]], "relaxed_in": "r²SCAN", "starting_structure": "a calculated one from the Materials Project"}, "ground_state": {"method": "r²SCAN", "program": "dft", "energy_above_hull_meV_per_atom": 0}, "notes_on_the_results": {"notes": ["By their coarse meshes of k-points, the list's energies can be several meV off.", "The magnetic order is undecided, since the lowest states are too close to rank with confidence. One of them has opposed spins and no net moment, and the values are for another. Spins are opposed in 1/3 of the Cu–Cu pairs at 3.22 Å and in 1/3 at 4.55 Å.", "This is the lowest state found from 13 collinear starts. The list's distances and energies, per Cu, are from rougher runs with fewer k-points, on the structure relaxed from parallel spins. With the two compared states relaxed and with the full k-points, this state lies 4.3 meV per Cu below parallel spins. The list leaves out further states, from +4.7 up.", "In its magnetic order, a distortion strains the crystal by up to 0.5% and shifts atoms by up to 0.03 Å, which is averaged out in the structure that is given. Before that averaging, 5/6 of Cu has 4 O at 1.89 Å and 1/6 has 4 O at 1.92 Å.", "The minority spin has a gap of 0.18 eV, with the Fermi level within 0.05 eV of its upper edge."]}}